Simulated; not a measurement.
{"formula": "Sc2RhGa", "space_group": "P4/mmm", "property": "relaxed structure and formation energy", "method": {"name": "r²SCAN", "program": "dft", "known_error": "On alloys and other crystals with few anions or none in our tests, it missed measured formation enthalpies by 0.05 eV per atom and volumes by 1.5% on average. Its competing phases and elements may have used any of our builds. Put on one zero, their energies agreed within 0.13 meV per atom in nine of ten, but about one magnetic run in fifty ended in another state."}, "notes": ["A learned potential took the relaxation's first steps, and DFT finished it. No distortion of lower symmetry was looked for, except any that an order of spins or orbitals brings, so the crystal may be unstable against one.", "The hull is built from a list of measured and predicted phases of these elements, in the same method. Most of those were relaxed by a learned potential and then loosely by DFT, which in a few left the potential's cell as it was.", "In our tests the cohesive energies of 22 transition metals missed by 0.4 eV per atom on average, and a compound carries its elements' errors in proportion.", "The states at the Fermi level are averaged over about 0.1 eV.", "The formation energy is relative to hcp Sc (ferromagnetic in r²SCAN, unlike the real metal; the moments lower that metal by about 40 meV per Sc atom), fcc Rh and α-Ga."], "values": {"formation_energy_eV_per_atom": -0.833, "energy_above_hull_meV_per_atom": 45, "cohesive_energy_eV_per_atom": 4.92, "band_gap_eV": 0.0, "states_at_fermi_level_per_eV_per_atom": 0.51, "unenhanced_sommerfeld_coefficient_mJ_per_K2_per_mol_of_atoms": 1.2, "density_g_per_cm3": 6.2, "volume_Å3_per_atom": 17.59, "magnetic_order": "none", "dimensions_of_bonding": 3, "is_polar": false, "nearest_neighbours_Å": {"Sc–Ga": 2.84, "Sc–Rh": 2.84}, "neighbours": {"Sc": "4 Rh at 2.84 Å, 4 Ga at 2.84 Å and 6 Sc (4 at 3.25 and 2 at 3.32 Å)", "Rh": "8 Sc at 2.84 Å, 4 Ga at 3.25 Å and 2 Rh at 3.32 Å", "Ga": "8 Sc at 2.84 Å, 4 Rh at 3.25 Å and 2 Ga at 3.32 Å"}, "lowest_mixture_of_other_formulas": [{"formula": "ScGa", "space_group": "Cmcm", "share_of_atoms": 0.5, "formation_energy_eV_per_atom": -0.683, "structure_is_from": "the Materials Project"}, {"formula": "ScRh", "space_group": "Pm-3m", "share_of_atoms": 0.5, "formation_energy_eV_per_atom": -1.075, "structure_is_from": "the Materials Project"}], "energy_above_that_mixture_meV_per_atom": 45}, "structure": {"cell": {"a": 4.602, "c": 3.322}, "sites": [["Sc", "2e", 0, 0.5, 0.5], ["Rh", "1a", 0, 0, 0], ["Ga", "1c", 0.5, 0.5, 0]], "relaxed_in": "r²SCAN", "before_relaxation": {"source": "a calculated one from the Alexandria database", "space_group": "P4/mmm", "cell": {"a": 4.607, "c": 3.365}, "sites": [["Sc", "2e", 0, 0.5, 0.5], ["Rh", "1a", 0, 0, 0], ["Ga", "1c", 0.5, 0.5, 0]]}}, "notes_on_the_results": {"notes": ["Another structure of this formula, one from Alexandria in space group P4/mmm too but with its atoms arranged differently, lies 21 meV per atom below the crystal. That structure has a formation energy of −0.855 eV per atom and 17.7 Å³ per atom, and is listed with 4 atoms in its primitive cell. On its own mesh of k-points, that structure's gap is zero in r²SCAN.", "No lower state came from starting with parallel or opposed spins."]}, "run_times": {"relaxation_and_ground_state": ["The learned potential PET-MAD, first guess at the structure, which DFT may not use (4 atoms): 14 s on 4 vCPUs (AMD EPYC).", "r²SCAN single point, 9 runs: from 7 s (4 atoms, 432 k-points, light settings) to 30 s (8 atoms, 216 k-points, spin-polarised, light settings) on 4 vCPUs (Intel Xeon), summing to 2.4 min.", "r²SCAN relaxation (4 atoms, 504 k-points, 5 steps): 13 s on 4 vCPUs (Intel Xeon).", "r²SCAN relaxation (4 atoms, 2,800 k-points, 4 steps): 5 s on 16 vCPUs (AMD EPYC).", "r²SCAN single point with band energies (4 atoms, 576 k-points, bands at 282 k-points): 17 s on 4 vCPUs (Intel Xeon).", "Together these used 14 vCPU-minutes."]}}